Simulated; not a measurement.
{"material": "amorphous Zr₃₆Hf₃₃Ta₃₁ oxide", "family": "amorphous high-κ oxides", "design": {"base": "Hf", "second": "Zr", "second_percent": 36, "third": "Ta", "third_percent": 31, "fourth": null, "fourth_percent": 0, "nitrogen": 0}, "nominal_atomic_percent": {"Hf": 10.46, "O": 68.3, "Ta": 9.83, "Zr": 11.41}, "method": "The learned potential PET-MAD-S 1.6 cooled 6 melts of about 102 atoms (starting temperature 4400 to 4500 K) at 97 to 300 K/ps, with its pressure corrected to DFT's, to 45% of their starting temperature, and then to 300 K in a few ps. r²SCAN+rVV10 then relaxed each glass's atoms and volume at 0 K. Springs kept the hot anions from pairing. So fast a quench leaves more disorder than a real glass has, and the composition may really crystallise or unmix. VASP then calculated the cells in r²SCAN+rVV10 at one k-point, without spin. A cell counts as relaxed if no force is over 0.15 eV/Å. A learned potential proposes how the ions follow a strain or a field, and directions in which it slides are pinned. That can leave one cell's modulus a fifth too high. The moduli are Voigt's averages, an upper bound. Neighbours are counted within 1.32 times the cation's usual distance to its three nearest anions, and their means are over the cations. The mean bond length averages each kind of bond's median. The formation energy is from the elements' crystals and molecules, whose runs had their own cutoff and k-meshes, with no correction. The electrons' responses are plain r²SCAN's. The spectrum is of independent electrons on a finer mesh, with the empty bands raised by HSE06's shift. Tauc's line is fitted where α is 30,000 to 200,000 per cm, and no gap is given where it ends well below the cells' lowest transitions. The index is at 633 nm, from ε∞ in a finite field, with that spectrum's dispersion.", "check_against_measurements": {"summary": "Against measurements on dense films and bulk glasses of oxides and oxynitrides, this method's mean error, and its root-mean-square error in a change, were: density 1% low and 5% (45 cases); Young's modulus 18% low and 21% (29 cases); index 1% high and 3% (34 cases); dielectric constant κ 3% low and 37% (76 cases); Tauc gap 13% low and 23% (31 cases, and 1 with no value). Over amorphous materials of all sorts, they were 1% high and 2% for 50 bond lengths, and 1% high and 13% for 53 coordination numbers. No formation energy or thermal conductivity was compared.", "properties": {"density": {"bar": "met", "least_change_taken_as_resolved": "12%"}, "Young's modulus": {"bar": "missed, with an error in a change of 21% (23% among films), against a bar of 11% and 64% for predicting no change", "least_change_taken_as_resolved": "26%"}, "refractive index": {"bar": "missed, with an error in a change of 4.1% among films, against a bar of 3.5% and 19% for predicting no change", "least_change_taken_as_resolved": "7%"}, "dielectric constant κ": {"bar": "missed, with an error in a change of 37% (45% among films), against a bar of 15% and 90% for predicting no change", "least_change_taken_as_resolved": "57%"}, "Tauc gap": {"bar": "missed, with an error in a change of 23%, against a bar of 9% and 39% for predicting no change", "least_change_taken_as_resolved": "26%"}, "mean bond length": {"bar": "missed, with an error in a change of 2.7% among films, against a bar of 2% and 22% for predicting no change", "least_change_taken_as_resolved": "4%"}, "mean coordination number": {"bar": "missed, with an error in a change of 13% (15% among films), against a bar of 10% and 69% for predicting no change", "least_change_taken_as_resolved": "17%"}}}, "known_limit": "In the comparison with measurements, five of nine films with much La or Zr had a calculated κ of 1.6 to 1.8 times the measured one, though two of LaLuO₃ had a third too little. So a rise in κ that comes from adding either may not be real.", "density_g_per_cm3": {"mean": 7.478, "standard_error": 0.074, "cells": 6}, "youngs_modulus_gpa": {"mean": 123.202, "standard_error": 5.38, "cells": 6}, "refractive_index": {"mean": 2.135, "standard_error": 0.012, "cells": 4}, "static_dielectric_constant": {"mean": 19.128, "standard_error": 0.399, "cells": 4}, "tauc_gap_ev": {"mean": 4.895, "standard_error": 0.097, "cells": 4}, "mean_coordination": {"mean": 6.212, "standard_error": 0.046, "cells": 6}, "mean_bond_length_angstrom": {"mean": 2.077, "standard_error": 0.003, "cells": 6}, "formation_energy_ev_per_atom": {"mean": -3.465, "standard_error": 0.003, "cells": 6}, "reuss_lower_bound_on_youngs_modulus_gpa": 110.776, "neighbours": {"Hf": {"O": {"number": 6.328, "median_distance_angstrom": 2.102}}, "O": {"Hf": {"number": 0.974, "median_distance_angstrom": 2.102}, "Ta": {"number": 0.839, "median_distance_angstrom": 1.97}, "Zr": {"number": 1.07, "median_distance_angstrom": 2.138}}, "Ta": {"O": {"number": 5.817, "median_distance_angstrom": 1.97}}, "Zr": {"O": {"number": 6.449, "median_distance_angstrom": 2.138}}}, "spectrum": {"note": "Near and below the gap it includes the defect states that so fast a quench leaves.", "photon_energy_ev": [3.9, 4.4, 4.9, 5.4, 5.9, 6.4, 6.9, 7.4, 7.9], "epsilon_2": [0.0, 0.0, 0.049, 0.466, 1.662, 3.316, 4.723, 5.294, 5.465]}, "notes_on_the_results": {"remarks": ["2 of the 6 melts showed Bragg peaks at first, and ended amorphous only when cooled again, faster.", "HSE06's highest filled and lowest empty levels at Γ, which may be a defect's, lie 5.21, 4.54, 4.94, 4.57 eV apart in the cells. It puts the six levels on each side of the gap 1.09 eV further apart, on average, than r²SCAN does.", "Tauc's line is fitted to the cells' mean r²SCAN spectrum of independent electrons, raised by that much, where α is 30,000 to 200,000 cm⁻¹. α first reaches 10,000 cm⁻¹ at 5.05 eV and 100,000 cm⁻¹ at 5.65 eV.", "The cells' own indices are 2.103, 2.129, 2.161, 2.146, and those cells' mean density is 7.528 g/cm³."]}, "run_times": ["melt and quench on the learned potential PET-MAD-S 1.6 (with VASP's single points, to correct its pressure), 6 runs (98 to 104 atoms): 5,391 to 12,077 s each on 4 vCPUs (AMD EPYC).", "r²SCAN+rVV10 relaxation in VASP, 6 runs (98 to 104 atoms): 454 to 2,474 s each on 16 vCPUs (AMD EPYC, Intel Xeon).", "r²SCAN response to a field in VASP, 4 runs (98 to 104 atoms): 1,795 to 2,354 s each on 16 vCPUs (AMD EPYC).", "r²SCAN+rVV10 force constants in VASP, 4 runs (98 to 104 atoms): 612 to 1,220 s each on 16 vCPUs (AMD EPYC).", "r²SCAN+rVV10 elastic constants in VASP, 6 runs (98 to 104 atoms): 1,059 to 1,861 s each on 16 vCPUs (AMD EPYC, Intel Xeon).", "HSE06 levels in VASP, 4 runs (98 to 104 atoms): 232 to 695 s each on 16 vCPUs (AMD EPYC).", "r²SCAN optical spectrum in VASP, 4 runs (98 to 104 atoms): 545 to 2,161 s each on 16 vCPUs (AMD EPYC, Intel Xeon)."]}